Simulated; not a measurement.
{"material": "AlN with Mg on 16.7% of the cation sites and Si on 16.7% of the cation sites, as a (0001) film at +2% biaxial strain", "series": ["AlN with 8 Mg on cation sites and 8 X on cation sites, in a cell of 48 formula units, as a film at +2% strain: the element X changes", "AlN with n Mg on cation sites and n Si on cation sites, in a cell of 48 formula units, as a film at +2% strain: the number n changes", "AlN with 8 Mg on cation sites and 8 Si on cation sites, in a cell of 48 formula units, as a film: the strain changes", "AlN with 8 X on cation sites and 8 Si on cation sites, in a cell of 48 formula units, as a film at +2% strain: the element X changes"], "method": "Plane-wave PAW DFT in our DFT code, with static nuclei, in a neutral periodic cell of 48 formula units, Al32Mg8Si8N48. Structures were searched with the learned potential PET-MAD, which also proposed the steps, and relaxed on r²SCAN+rVV10's forces at the k-point (¼, ¼, ¼). Values in r²SCAN, PBEsol and LDA are each relaxed again in that functional, on its own lattice, and HSE06's are single points on the r²SCAN+rVV10 structures. Energies, gaps and charges are taken on four k-points that include Γ, after a search for lower electronic states, which also tries spin in the main method, and in the others if the gap is narrow. A gap is between the last filled and the first empty level there, a defect's included. The smooth cutoff is centred at 570 eV, or 510 eV in HSE06. The film is a bulk cell with no surfaces, whose plane is held at this strain from the same composition's stress-free wurtzite phase (positive is tensile). Its height is free. The cations are in one fixed quasi-random arrangement. Coordinations are Hoppe's effective ones, with their weighted bond lengths. The dopants' and vacancies' sites aren't searched again in the reversed state, so it can differ in energy. Uniform reversal is a climbing elastic band on which the columns of atoms along c are held in step. The atoms are otherwise free. A barrier is its top over the starting state. That top wasn't tested for a second unstable direction, so a lower way may lie beside it. The polarisation is half the charge that a reversal moves along c, by Berry phases. Those phases, and the images' and the reversed state's energies, are at (¼, ¼, ¼). The steepest slope is the field along c at which the band's own path would run downhill throughout. Nothing is relaxed in a field, so it only estimates the intrinsic coercive field. Real films switch by nuclei and moving walls, at lower fields. The free path holds no atoms, and its barrier depends on the cell's size. It was searched with PET-MAD, on which its way between the saddles rests. The other methods have only the saddle that is highest in the main one.", "known_errors": ["The checks against measurements give mean differences, for r²SCAN+rVV10 unless another method is named. Our marks were set beforehand. A value's is in brackets, and changes between compositions or stresses have to be within 50% of their size, with 80% going the right way.", "The polarisation, against the remanent one of AlScN, AlBN, AlYN, AlGdN, GaScN and ZnMgO films: 7% off on 15 values (mark 10%); the changes are 37% off; 6 of 6 go the right way. This met our marks.", "The steepest slope of a uniform reversal's energy against its polarisation, in stress-free cells, against alloy films' coercive fields: 4.0 times as large on 9 values (mark 50%). This missed our marks. In clamped AlScN it's 6 times. Films switch by nuclei and moving walls.", "That slope's relative changes, against those of coercive fields: the changes are 39% off; 12 of 14 go the right way. This met our marks.", "Barriers have no measured values. Other dopants weren't checked, nor the effects of vacancies.", "VASP's r²SCAN+rVV10 differs by 1% on 6 barriers (of 228 meV per formula unit on average).", "In undoped crystals, on 24 barriers (of 409 meV per formula unit on average), the differences from the RPA are 3% for r²SCAN+rVV10, 4% for r²SCAN, 8% for PBEsol, 4% for LDA and 2% for HSE06.", "The free path is searched twice, the second time harder, and the lower sound one is kept. ", "Our DFT code warns that the Berry phases' mesh is coarse, but 2×2×4 k-points changed 7 polarisations by 0.2% at most.", "Another quasi-random arrangement of the dopants changed 12 uniform barriers by 4% on average, and 19 meV per formula unit at most."], "starting_state": {"r²SCAN+rVV10": {"a_A": 3.179, "c_A": 4.919, "c_over_a": 1.548, "mean_u": 0.3877, "least_and_most_buckling_of_a_column_A": [0.36, 0.68], "volume_per_cation_site_A3": 21.52, "by_element": {"Al": {"coordination": 3.9, "bond_A": 1.901, "bader_charge_e": 2.5}, "Mg": {"coordination": 3.9, "bond_A": 2.054, "bader_charge_e": 1.7}, "Si": {"coordination": 3.9, "bond_A": 1.781, "bader_charge_e": 3.13}, "N": {"coordination": 3.7, "bond_A": 1.886, "bader_charge_e": -2.47}}, "mean_stress_in_the_plane_GPa": 8.1}, "gap_eV": {"r²SCAN+rVV10": 3.34, "HSE06": 4.14}}, "uniform_reversal": {"by the layered hexagonal structure": {"motion": "Each buckled layer flattens, and buckles the other way.", "barrier_meV_per_formula_unit": {"r²SCAN+rVV10": 298.9, "r²SCAN": 307.1, "PBEsol": 263.4, "LDA": 262.8, "HSE06": 298.8}, "polarisation_uC_per_cm2": {"r²SCAN+rVV10": 125.1, "r²SCAN": 125.1, "PBEsol": 123.6, "LDA": 125.5}, "steepest_slope_as_a_field_there_and_back_MV_per_cm": {"r²SCAN+rVV10": [30.8, 30.8], "r²SCAN": [31.4, 31.5], "PBEsol": [27.4, 27.4], "LDA": [27.8, 27.9]}, "reversed_state's_energy_meV_per_formula_unit": {"r²SCAN+rVV10": 1.1, "r²SCAN": 1.2, "PBEsol": 0.9, "LDA": 0.7}, "r²SCAN+rVV10": {"anions'_mean_travel_against_the_cations_A": 1.104, "effective_charge_of_an_anion_over_that_travel_e": -3.04, "images": {"charge_switched_uC_per_cm2": [0.0, 7.2, 16.8, 31.7, 54.6, 87.0, 125.7, 163.5, 195.8, 218.7, 233.3, 242.8, 250.1], "energy_meV_per_formula_unit": [0.0, 14.9, 52.1, 112.9, 191.9, 267.0, 299.1, 268.2, 192.9, 113.6, 53.6, 16.6, 1.1], "largest_force_left_eV_per_A": 0.03}}, "top": {"r²SCAN+rVV10": {"a_A": 3.179, "c_A": 4.315, "c_over_a": 1.358, "mean_u": 0.5004, "least_and_most_buckling_of_a_column_A": [-0.01, 0.01], "volume_per_cation_site_A3": 18.88, "by_element": {"Al": {"coordination": 3.9, "bond_A": 1.874, "bader_charge_e": 2.53}, "Mg": {"coordination": 4.4, "bond_A": 2.005, "bader_charge_e": 1.7}, "Si": {"coordination": 3.6, "bond_A": 1.756, "bader_charge_e": 3.17}, "N": {"coordination": 3.8, "bond_A": 1.859, "bader_charge_e": -2.5}}, "mean_stress_in_the_plane_GPa": -18.5}, "gap_eV": {"r²SCAN+rVV10": 3.51, "HSE06": 4.24}}}}, "lowest_free_path_found": {"search": "PET-MAD relaxed 10 paths, towards 1 reversed state. The one that was kept, by its r²SCAN+rVV10 top, began as the route by the layered hexagonal structure, taken by single columns. It has 18 high summits in PET-MAD, of which r²SCAN+rVV10 refined 1.", "barrier_meV_per_formula_unit": {"r²SCAN+rVV10": 79.6, "r²SCAN": 77.3, "PBEsol": 76.0, "LDA": 78.5, "HSE06": 77.6}, "r²SCAN+rVV10": {"barrier_eV_per_cell": 3.82, "barrier_over_the_lowest_uniform_one": 0.27, "columns_at_the_top": {"under a fifth of the way": 14, "on their way": 1, "over four fifths of the way": 9}}, "top": {"r²SCAN+rVV10": {"a_A": 3.179, "c_A": 4.952, "c_over_a": 1.558, "mean_u": 0.4842, "least_and_most_buckling_of_a_column_A": [-0.68, 0.7], "volume_per_cation_site_A3": 21.67, "by_element": {"Al": {"coordination": 3.8, "bond_A": 1.893, "bader_charge_e": 2.5}, "Mg": {"coordination": 3.9, "bond_A": 2.052, "bader_charge_e": 1.7}, "Si": {"coordination": 3.8, "bond_A": 1.784, "bader_charge_e": 3.13}, "N": {"coordination": 3.6, "bond_A": 1.881, "bader_charge_e": -2.47}}, "mean_stress_in_the_plane_GPa": 6.2}, "gap_eV": {"r²SCAN+rVV10": 3.23, "HSE06": 4.02}}}, "changes": {"from": "AlN with Mg on 16.7% of the cation sites and Si on 16.7% of the cation sites, as a (0001) film at 0% biaxial strain", "the barrier to uniform reversal by the layered hexagonal structure, in meV per formula unit": {"r²SCAN+rVV10": -134.5, "r²SCAN": -131.5, "PBEsol": -131.8, "LDA": -137.9, "HSE06": -133.3, "methods_agree_on_the_sign": "yes"}, "the barrier on the lowest free path found, in meV per formula unit": {"r²SCAN+rVV10": -7.4, "r²SCAN": -6.9, "PBEsol": -8.8, "LDA": -9.1, "HSE06": -7.9, "methods_agree_on_the_sign": "yes"}, "the polarisation that reverses by the layered hexagonal structure, in μC/cm²": {"r²SCAN+rVV10": -9.3, "r²SCAN": -9.1, "PBEsol": -9.7, "LDA": -10.0, "methods_agree_on_the_sign": "yes"}}, "r²SCAN+rVV10_structure_at_the_top_by_the_layered_hexagonal_structure": {"cell_A": [[9.536, 0.0, 0.0], [0.0, 11.011, 0.0], [0.0, 0.0, 8.63]], "fractional_positions": {"Al": "0.0024 0.9975 0.9760; 0.1687 0.2502 0.9777; 0.0016 0.1646 0.2215; 0.9989 0.9957 0.4672; 0.1685 0.2498 0.4654; 0.0010 0.1647 0.7215; 0.1597 0.4136 0.7205; 0.9991 0.6686 0.2244; 0.1712 0.9117 0.2230; 0.0031 0.5012 0.4670; 0.9916 0.6648 0.7186; 0.1651 0.9175 0.7206; 0.3375 0.1662 0.2280; 0.4978 0.4190 0.2216; 0.4967 0.2535 0.4920; 0.3296 0.5001 0.9499; 0.5000 0.7479 0.9601; 0.5018 0.9169 0.2152; 0.5040 0.7490 0.4835; 0.5042 0.9179 0.7292; 0.8367 0.2525 0.9685; 0.6619 0.1739 0.2254; 0.6677 0.0007 0.4688; 0.8352 0.2469 0.4748; 0.6694 0.1666 0.7186; 0.8376 0.4147 0.7109; 0.6685 0.4937 0.9596; 0.8296 0.9193 0.2063; 0.6644 0.5006 0.4847; 0.8294 0.7552 0.4713; 0.6734 0.6674 0.7293; 0.8327 0.9197 0.7367", "Mg": "0.1710 0.4189 0.2222; 0.3331 0.9994 0.9710; 0.3362 0.9966 0.4732; 0.3295 0.1615 0.7161; 0.5006 0.4206 0.7221; 0.3350 0.6731 0.7255; 0.6640 0.0098 0.9747; 0.8324 0.7486 0.9724", "Si": "0.0033 0.4990 0.9755; 0.1652 0.7453 0.9533; 0.1639 0.7465 0.4904; 0.4983 0.2551 0.9524; 0.3356 0.6654 0.2187; 0.3296 0.5020 0.4940; 0.8319 0.4179 0.2321; 0.6653 0.6615 0.2161", "N": "0.0030 0.9957 0.2231; 0.1660 0.2443 0.2198; 0.0001 0.1648 0.4668; 0.1728 0.4241 0.4744; 0.0013 0.0005 0.7205; 0.1552 0.2540 0.7236; 0.0001 0.1654 0.9768; 0.1577 0.4226 0.9683; 0.9831 0.5017 0.2213; 0.1762 0.7395 0.2243; 0.0065 0.6688 0.4684; 0.1571 0.8970 0.4697; 0.9970 0.5014 0.7224; 0.1527 0.7497 0.7207; 0.0163 0.6553 0.9751; 0.1555 0.8955 0.9747; 0.3320 0.9976 0.2209; 0.5002 0.2575 0.2203; 0.3344 0.1757 0.4656; 0.4896 0.4283 0.4700; 0.3326 0.9847 0.7231; 0.5084 0.2487 0.7258; 0.3434 0.1828 0.9787; 0.4971 0.4153 0.9744; 0.3426 0.5144 0.2265; 0.4985 0.7354 0.2256; 0.3230 0.6638 0.4693; 0.5121 0.9076 0.4629; 0.3206 0.4995 0.7167; 0.5141 0.7494 0.7209; 0.3234 0.6691 0.9757; 0.5044 0.9048 0.9817; 0.6682 0.0079 0.2283; 0.8342 0.2623 0.2217; 0.6663 0.1731 0.4713; 0.8348 0.4174 0.4653; 0.6689 0.0030 0.7143; 0.8363 0.2514 0.7218; 0.6607 0.1904 0.9740; 0.8457 0.4233 0.9783; 0.6748 0.4984 0.2232; 0.8240 0.7444 0.2265; 0.6679 0.6624 0.4550; 0.8341 0.9173 0.4693; 0.6805 0.5042 0.7216; 0.8333 0.7509 0.7151; 0.6564 0.6550 0.9904; 0.8394 0.9214 0.9737"}}, "run_times": ["one route's r²SCAN+rVV10 relaxations and elastic bands in our DFT code, with starts and steps from PET-MAD (96 atoms): 586 s on 4 vCPUs (AMD EPYC).", "a search for paths with PET-MAD, and its r²SCAN+rVV10 saddles in our DFT code (96 atoms): 2,742 s on 8 vCPUs (AMD EPYC).", "a search for paths with PET-MAD, and its r²SCAN+rVV10 saddles in our DFT code (96 atoms): 7,409 s on 16 vCPUs (Intel Xeon Platinum 8488C).", "r²SCAN+rVV10 single points in our DFT code, with a search for lower electronic states and Bader charges (96 atoms): 316 s on 8 vCPUs (AMD EPYC 9755).", "the phases, bands and saddle relaxed again in r²SCAN, in our DFT code, with steps from PET-MAD (96 atoms): 346 s on 8 vCPUs (AMD EPYC 9755).", "r²SCAN single points in our DFT code, with a search for lower electronic states (96 atoms): 67 s on 8 vCPUs (AMD EPYC 9755).", "the phases, bands and saddle relaxed again in PBEsol, in our DFT code, with steps from PET-MAD (96 atoms): 281 s on 8 vCPUs (AMD EPYC 9755).", "PBEsol single points in our DFT code, with a search for lower electronic states (96 atoms): 43 s on 8 vCPUs (AMD EPYC 9755).", "the phases, bands and saddle relaxed again in LDA, in our DFT code, with steps from PET-MAD (96 atoms): 312 s on 8 vCPUs (AMD EPYC 9755).", "LDA single points in our DFT code, with a search for lower electronic states (96 atoms): 57 s on 8 vCPUs (AMD EPYC 9755).", "HSE06 single points in our DFT code, with a search for lower electronic states (96 atoms): 24 s on one H100.", "r²SCAN+rVV10 single points in our DFT code, with a search for lower electronic states and Berry phases (96 atoms): 100 s on 8 vCPUs (AMD EPYC).", "r²SCAN single points in our DFT code, with a search for lower electronic states and Berry phases (96 atoms): 139 s on 8 vCPUs (AMD EPYC 9755).", "PBEsol single points in our DFT code, with a search for lower electronic states and Berry phases (96 atoms): 107 s on 8 vCPUs (AMD EPYC 9755).", "LDA single points in our DFT code, with a search for lower electronic states and Berry phases (96 atoms): 98 s on 8 vCPUs (AMD EPYC 9755)."]}